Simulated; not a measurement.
{"film": "amorphous In–Ga–Zn oxide (In:Ga:Zn = 2:1:3)", "defect": "one H in an oxygen vacancy", "method": "Plane-wave PAW DFT in VASP 6.6.1, with the potentials In_d, Ga_d_GW, Zn, O and H, at 450 eV, in a periodic amorphous cell of about 72 metal atoms, made self-consistent at the one k-point (¼, ¼, ¼). Each run begins with a rough one in PBEsol, which in a charged cell gives a BRMIX warning, as it starts from neutral atoms. Every run is a single point at a structure that r²SCAN relaxed in our DFT code, in a cell that a learned potential had quenched. A defect's structure is a minimum from a search about one site. It needn't be the lowest there, nor its charge the stable one. The cell has one defect for about 100 O, and a uniform background cancels any charge. Its O are matched to the perfect film's by the least movement, which also names any vacant site, and a distance from the defect is from the nearest of that site and its H. r²SCAN and LAK are meta-GGAs, and HSE06 is a screened hybrid. A shift is a core electron's binding energy, as XPS sees it, less its element's mean in the perfect cell. An initial-state shift has no hole, and is that of the depth of r²SCAN's 1s level, for the metals too. A shift with the hole comes from the cost in total energy of taking an electron from one atom's O 1s, In 3d, Ga 2p or Zn 2p shell and out of the cell, while the valence electrons relax, without spin, and the atoms and the other core electrons are held. That cost less the 1s level's depth is set against its mean over eight O, or two atoms of that metal, drawn at random from the perfect cell, and the difference is added to the initial-state shift. A defect's cell is aligned with the perfect one on the levels of the half of the atoms that lie furthest from the defect. The atoms described are any hydroxyl's O, the nearest metal to any H on metal and, where electrons are trapped, the nearby metal or pair of metals whose spheres gain most s electrons in r²SCAN. Beside an H, those must also match the metals that hold the electrons in our DFT code. If that leaves no O or no metal, the most changed one is added, which is that within 4 Å whose 1s level the defect moves most, up or down. In, Ga and Zn count as bonded to O within 2.65, 2.35 and 2.5 Å, and to H within 2.45, 2.2 and 2.25, and H to O within 1.3.", "film's_making": "The film is modelled by 7 cubic, periodic and stoichiometric cells of 162 atoms, with no surface and no hydrogen of their own. A learned potential cooled each from a melt, at 10 K/ps from 1,900 to 700 K, at no pressure. 3 more of this film's cells were dropped for beginning to crystallise. r²SCAN relaxed the cells to zero pressure, though a cube keeps a shear stress of about 1 GPa, and aged them: it put a vacancy (neutral, and +2) or a proton at each O, or a hydride beside each metal atom, relaxed, undid that and relaxed again, and kept any form that was over 0.04 eV lower with no O–O or metal–metal bond. A wider search can still find lower ones. A sputtered or ALD film isn't made so, and its structure may differ.", "known_errors": "An initial-state shift can have the wrong sign beside a defect: in our first 450 or so defects, r²SCAN's hole added 0.4 to 1.0 eV at a hydroxyl, and took 0.3 to 1.0 eV from a metal with trapped electrons, 0.2 ± 0.1 from a hydride's metal and 0.1 ± 0.2 from an O beside a vacancy. Beside a charged defect that was alone, with no free carriers, the shifts would be roughly 0.2 eV higher for each positive charge and lower for each negative one, which can be 100% of them, and that isn't added. The few drawn atoms leave the zero of the shifts with a hole unsure by about 0.04 eV, or 8% of a shift of 0.5 eV. In five defects' cells, a cutoff of 600 eV or four k-points moved r²SCAN's shifts by at most 0.01 eV, or 2% of their mean size. Between gases, such shifts were within about 5% of those of PySCF with all electrons, though each metal had only two or three gases. No larger cell was tried, and no second code has repeated a film.", "lab_check": "Against hydroxyls' measured O 1s shifts in eight crystalline hydroxides and oxyhydroxides, r²SCAN's were 14% (0.16 eV) off on average, mostly too small, which passes our bar of 25%. LAK's and HSE06's were 12% off. In amorphous InGaZnO₄, ZnGa₂O₄ and ZnAl₂O₄, seven separations of O 1s from a metal's line, less the same in that metal's own oxide, were 92% (0.23 eV) off in r²SCAN, which misses that bar, though the sources themselves scatter by 0.1 to 0.3 eV. The shifts of metal–metal bonds in GaSe and InSe had the right sign and were 33% too small, but are too few for a test. No shift at a vacancy or a hydride was checked.", "series": "XPS shifts: single H atoms in oxygen vacancies in amorphous In–Ga–Zn oxide (In:Ga:Zn = 2:1:3)", "cell": {"name": "cell 6, site 121", "atoms_with_no_defect": "In24 Ga12 Zn36 O90", "side_Å": 12.56, "film's_density_g/cm³": 6.06}, "charge": "−1", "hydrogen_is": "H on metal", "metals_about_the_vacant_site_in_the_perfect_film": "In2Ga", "atoms_within_4_Å_of_the_defect_or_described_below,_by_their_numbers_in_this_cell,_xyz_in_Å": "the vacant site: -0.19 -0.39 -0.46; H 161: 0.00 0.00 0.00; Ga 27: -0.39 -0.05 1.54; O 103: -0.67 -0.81 -2.54; In 12: 1.01 -1.99 -1.70; In 1: -0.75 1.44 -1.98; O 96: 1.19 2.00 -1.08; O 86: -2.04 0.73 1.69; O 89: -0.99 -1.88 1.77; O 156: 1.28 -0.47 2.40; O 104: 2.60 -0.95 -0.53; O 113: -2.99 -1.19 -0.76; O 77: 0.21 2.35 1.85; Ga 30: 1.54 2.59 0.63; O 85: 0.96 -3.19 0.11; Zn 47: -2.36 -2.43 0.51; Zn 41: 2.87 -0.19 1.25; Ga 31: -2.25 -1.79 -2.38; O 125: -2.25 2.13 -0.71; Zn 69: 1.11 -2.39 1.92; Zn 70: 2.60 0.78 -1.82; O 138: 1.80 -0.61 -3.14; In 21: -3.64 0.73 0.24; O 101: 3.03 1.72 1.28; O 151: -1.26 -3.36 -2.53; In 9: -1.77 3.06 1.35; Zn 57: -2.29 0.78 -4.12", "about_this_form": ["A wider search in r²SCAN has since found a lower form at this site and charge.", "In r²SCAN this form's highest filled level lies over the conduction edge or within 0.3 eV of it, so in a larger cell the band may take its electrons.", "Its H is bonded as at charge +1, and metals nearby trap the two further electrons. Except in Ga-rich films with no In, such forms nearly always lie over their site's form at +1 in HSE06, even with the Fermi level at the conduction edge.", "The film doesn't go back once this defect is undone, so its changes include a lasting rearrangement."], "atoms": [{"line": "O 1s of atom 151", "is": "the most changed O within 4 Å", "neighbours_(and_how_many_O_each_metal_has)": "Ga at 1.86 Å (4 O), Zn at 1.89 Å (4 O), Zn at 2.02 Å (4 O)", "from_the_defect_Å": 3.76, "in_the_perfect_film": "Ga at 1.88 Å (4 O), Zn at 2.01 Å (4 O), Zn at 2.16 Å (4 O), In at 2.41 Å (6 O)", "moved_from_there_Å": 0.43, "initial-state_shift_in_r²SCAN_eV": -0.12, "of_which_the_change_from_the_perfect_film_eV": -0.66, "shift_with_the_hole_eV": {"r²SCAN": -0.09, "LAK": -0.1, "HSE06": -0.13}}, {"line": "Ga 2p of atom 27", "is": "the nearest metal to an H on metal", "neighbours": "O at 1.83, 1.93 and 1.93 Å; H at 1.59 Å; nearest metal Zn at 2.80 Å", "from_the_defect_Å": 1.59, "in_the_perfect_film": "O at 1.87, 1.89, 1.96, 2.01 and 2.06 Å; nearest metal Zn at 2.88 Å", "moved_from_there_Å": 0.18, "initial-state_shift_in_r²SCAN_eV": 0.01, "of_which_the_change_from_the_perfect_film_eV": 0.13, "shift_with_the_hole_eV": {"r²SCAN": -0.22, "LAK": -0.24, "HSE06": -0.25}}, {"line": "In 3d of atom 1", "is": "a metal with a share of the trapped electrons", "neighbours": "O at 2.08, 2.21, 2.22 and 2.32 Å; nearest metal Zn at 2.71 Å", "from_the_defect_Å": 2.45, "in_the_perfect_film": "O at 2.09, 2.09, 2.13, 2.20 and 2.22 Å; nearest metal Zn at 3.21 Å", "moved_from_there_Å": 0.43, "s_electrons_gained_in_r²SCAN": 0.11, "initial-state_shift_in_r²SCAN_eV": 0.35, "of_which_the_change_from_the_perfect_film_eV": 0.24, "shift_with_the_hole_eV": {"r²SCAN": -0.28, "LAK": -0.33, "HSE06": -0.39}}, {"line": "Zn 2p of atom 57", "is": "a metal with a share of the trapped electrons", "neighbours": "O at 1.95, 2.04 and 2.11 Å; nearest metal In at 2.71 Å", "from_the_defect_Å": 4.38, "in_the_perfect_film": "O at 1.94, 1.94, 1.96 and 1.97 Å; nearest metal In at 2.96 Å", "moved_from_there_Å": 0.56, "s_electrons_gained_in_r²SCAN": 0.08, "initial-state_shift_in_r²SCAN_eV": 0.91, "of_which_the_change_from_the_perfect_film_eV": 0.77, "shift_with_the_hole_eV": {"r²SCAN": -0.01, "LAK": -0.11, "HSE06": -0.11}}], "other_atoms_within_4_Å": {"columns": "the atom (and its neighbours), its distance from the defect in Å, its initial-state shift in r²SCAN, and the change in that from the perfect film, in eV", "rows": ["O 103 (In3Ga, was In2GaZn) 2.17 0.38 -0.14", "In 12 (5 O, was 6 O) 2.35 0.29 0.36", "O 96 (InGaZn2) 2.56 0.24 0.13", "O 86 (In2GaZn) 2.75 -0.35 0.15", "O 89 (InGaZn2) 2.76 -0.22 0.13", "O 156 (GaZn3) 2.76 0.35 0.06", "O 104 (InGaZn2) 2.82 -0.50 0.11", "O 113 (InGaZn) 2.92 0.08 -0.15", "O 77 (InGa2) 3.00 0.15 0.09", "Ga 30 (4 O) 3.08 -0.07 0.07", "O 85 (InGaZn2) 3.08 0.27 0.20", "Zn 47 (4 O) 3.13 0.26 -0.01", "Zn 41 (4 O) 3.14 -0.07 -0.01", "Ga 31 (4 O) 3.14 0.11 -0.01", "O 125 (In3Zn) 3.18 -0.15 0.17", "Zn 69 (5 O) 3.26 -0.44 0.13", "Zn 70 (5 O) 3.27 -0.35 -0.17", "O 138 (In2Zn2) 3.35 -0.37 -0.22", "In 21 (6 O) 3.69 -0.09 -0.04", "O 101 (InGaZn) 3.72 -0.19 -0.11", "In 9 (6 O) 3.78 -0.63 -0.39"]}, "initial-state_shifts_in_r²SCAN_of_the_cell's_89_O": {"mean_change_from_the_perfect_film_of_the_13_within_4_Å_eV": -0.02, "greatest_eV": {"here": 0.79, "at_the_same_sites_in_the_perfect_film": 0.96}, "number_over_+0.8_eV": {"here": 0, "at_the_same_sites_in_the_perfect_film": 1}}, "rough_addition_to_the_shifts_beside_the_defect_if_it_were_alone,_with_no_background_or_free_carriers,_as_a_point_charge_in_the_film's_calculated_static_permittivity_eV": -0.19, "mean_seconds_for_one_hole_on_16_vCPUs,_with_the_last_two_starting_from_r²SCAN's_orbitals": {"the start in PBEsol": 246, "r²SCAN": 434, "LAK": 529, "HSE06": 2682}, "run_times": ["r²SCAN ground state, with core levels and field gradients, in VASP, 2 runs (162 atoms): 612 to 624 s each on 16 vCPUs (Intel Xeon).", "single points with a core hole in r²SCAN, then LAK, then HSE06, in VASP, 4 runs (162 atoms): 3,089 to 5,709 s each on 16 vCPUs (AMD EPYC, Intel Xeon).", "LAK ground state, with core levels and field gradients, in VASP (162 atoms): 713 s on 16 vCPUs (AMD EPYC).", "HSE06 ground state, with core levels and field gradients, in VASP (162 atoms): 2,975 s on 16 vCPUs (AMD EPYC)."]}